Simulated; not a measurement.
{"formula": "Dy2InGe2", "space_group": "P4/mbm", "property": "optical response and colour of a metal", "method": {"name": "r²SCAN", "program": "our DFT code", "known_error": "In our tests on 21 metals, its reflectance near 633 nm missed the measured one by 4 percentage points in the median, but by 19 to 28 in copper, TiN and AuAl₂, and in an earlier test by 38 in VN."}, "notes": ["The spectrum is that of independent particles, without local fields or spin–orbit coupling. The free electrons' damping isn't calculated, but taken as 0.1 eV. The transitions between bands are smeared by 0.1 eV, and their lifetimes, which would smooth peaks and dips, are left out.", "A reflectance is a flat surface's at normal incidence, and the colour is that of its mirror reflection in daylight. They and ε are means over polarisations. The film is free-standing and has that mean ε, and the sunlight is AM1.5G. The sphere is far smaller than the wavelength, and a value for a range is a mean over photon energy. The dip is the lowest clear local minimum from 390 to 750 nm, and its place is only rough.", "The 4f electrons of Dy are held in the core, so every transition from or to them is missing.", "The lowest plasmon is taken as the first energy at which ε₁ rises through zero with an ε₂ under 2, or under 5 if that zero is sharp. The strongest peak of energy loss can lie far higher. Over 8 eV ε₁ often grazes zero, so the plasmon can be many eV wide, and another zero could have counted. Its energy hasn't been tested against measurement.", "The remaining notes are on the crystal's structure and ground state.", "Dy is calculated as trivalent, with its 4f electrons held in the core, so their moment and levels are left out. Its PAW file is pslibrary's, regenerated with an added f projector that was set by agreement with VASP."], "structure": {"cell": {"a": 7.34, "c": 4.18}, "sites": [["Dy", "4g", 0.1787, 0.6787, 0], ["In", "2b", 0, 0, 0.5], ["Ge", "4h", 0.3791, 0.8791, 0.5]], "relaxed_in": "r²SCAN", "starting_structure": "a measured one from the Crystallography Open Database"}, "values": {"unscreened_plasma_energy_of_free_electrons_eV": 3.65, "least_unscreened_plasma_energy_over_polarisations_eV": 3.48, "polarisation_of_plasmon_and_onset": "along c", "lowest_plasmon_eV": 14.75, "interband_onset_eV": null, "reflectance_percent": {"450 nm": 53, "550 nm": 50, "633 nm": 59, "650 nm": 59}, "permittivity_at_633_nm": {"ε1": -0.12, "ε2": 28}, "dip_in_reflectance": {"wavelength_nm": 530, "reflectance_percent": 50}, "interband_ε2": {"0.5 eV": 31, "0.75 eV": 26, "1 eV": 28, "1.25 eV": 29, "1.5 eV": 25, "2 eV": 26, "3 eV": 20, "5 eV": 8.0}, "plasmonic_quality_−ε1/ε2_at_633_nm": 0.0, "colour_CIELAB": {"L*": 78, "a*": 6, "b*": -1, "C*": 6}, "sunlight_absorbed_by_an_opaque_piece_percent": 45, "daylight_through_a_10_nm_film_percent": 21, "width_of_hyperbolic_range_eV": 0.0, "absorption_of_a_small_sphere_in_water_um2_per_um3": {"400 to 700 nm": 12, "700 to 1350 nm": 4.5}, "mean_interband_ε2_from_800_to_2500_nm": 28}, "ground_state": {"method": "r²SCAN", "program": "our DFT code", "energy_above_hull_meV_per_atom": 0, "magnetic_order_without_4f_moments": "none"}, "notes_on_the_results": {"notes": ["The free electrons' plasma energy is 3.65 eV (3.5 across c and 4.0 along c). The plasmon is given for light polarised along c, where the crystal conducts best. That polarisation's ε₁ first rises through zero at 0.99 eV, but with an ε₂ of 16 that is too damped to count as a plasmon. The lowest zero that is sharp, or has little loss, is the plasmon at 14.75 eV.", "Up to 8 eV, the mean ε₂ of the transitions between bands has local peaks of 30 at 1.8 eV and 23 at 2.8 eV. For light polarised along c, the ε₂ of the transitions between bands is already over 1 at 0.3 eV, the lowest energy that is looked at, so no onset is given. A clear window, in which it stays under 1 just above the plasmon, is looked for only where the plasmon lies under 5 eV.", "At 633 nm, by axis, ε is 0.57 + 32i across c and −1.5 + 21i along c. Depending on the polarisation, it reflects 61% across c and 56% along c, a contrast of 5 points.", "The absorption of a small sphere of it in water has no strong, clear peak between 0.5 and 5 eV, but rises to 66 μm² per μm³ by 5 eV. The sphere's plasmon needs ε₁ near −3.5 and a small ε₂.", "From 2.82 eV to 4.69 eV, ε₁ is negative for one polarisation and positive for another, and that is the widest of several such stretches. But to count as hyperbolic it has to be larger in size than ε₂ in both, and no such range is 0.05 eV wide. Within that stretch it comes nearest at 3.80 eV, where ε is −7.4 + 13i across c and 3.5 + 11i along c."]}, "run_times": {"this_property": ["Our DFT code, r²SCAN single point with independent-particle optics (10 atoms, 252 k-points, 84 empty bands): 28 min on 4 vCPUs (AMD EPYC)."]}}